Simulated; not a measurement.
{"formula": "URuS3", "space_group": "Pnma", "property": "orbital make-up of the electronic states", "method": {"name": "r²SCAN, with Löwdin's projections of the states", "program": "our DFT code", "known_error": "In our tests on 61 crystals, our DFT code and VASP agreed within 0.05 eV on a centre and 1 point on a share nine times in ten, but another choice of orbitals often changes a share by 10 to 60% of itself, and typically moves a centre by 0.1 eV, or by 0.3 for an early metal's d and 0.7 for a metal's p."}, "notes": ["Our DFT code projects the states on free atoms' orbitals, made orthogonal by Löwdin's method, and our own script averages over energy, so counts and shares are approximate.", "A shell's centre is the mean energy of the middle 80% of its filled states, over all its element's atoms, and its marks are the means around their 10% and 90% points. Its count includes its share of the bonds, so a formally empty shell has one too.", "Energies are from the valence-band top, and states are counted down to −12 eV, or −17 for U 6d and S 3p. A shell may have gaps between its marks, so its centre is a mean and needn't be a level. Weight in a distant band can pull a mark far out, and the centre too.", "In reality the 5f states of U are much changed by spin–orbit coupling and by correlation, which are left out, so their figures are only a rough guide.", "The shares of the highest filled and the lowest empty state are means over any states that are degenerate with them. Those within 0.3 eV can differ, since a flatter band nearby can outweigh that state.", "The rest of the states lies in shells that aren't named, such as most elements' outer s, or in no orbital, as between the atoms. Most metals' empty p shells aren't projected on, so their neighbours' counts and shares take in part of that weight.", "The d shell of U is wide enough to take in part of the neighbours' states, so its weight in the filled states can be too high.", "The remaining notes are on the crystal's structure and ground state.", "A partly filled 5f shell has several states in r²SCAN, and a calculation can end in one that is up to 0.1 eV per atom above the lowest, with another gap and another ranking of the magnetic orders.", "The ground state's moments on uranium are the spins alone, without the orbital moments that spin–orbit coupling brings. The real moments on uranium, and their order, may be quite different, or they may vanish.", "r²SCAN puts the filled 5f levels of uranium too high and the empty ones too low, so the real gap may be much wider than r²SCAN's.", "r²SCAN can choose the wrong magnetic order, or give one to a crystal that really has none."], "caution": "The crystal's structure or ground state is in some doubt; see the notes after the results.", "structure": {"cell": {"a": 6.942, "b": 8.845, "c": 5.969}, "sites": [["U", "4c", 0.1166, 0.25, 0.4335], ["Ru", "4a", 0, 0, 0], ["S", "4c", 0.4563, 0.25, 0.6456], ["S", "8d", 0.1846, 0.5567, 0.6568]], "relaxed_in": "r²SCAN", "starting_structure": "a calculated one from the Materials Project"}, "values": {"filled_shells": {"U 6d": {"electrons_per_atom": 2.4, "centre_eV": null, "lower_mark_eV": null, "upper_mark_eV": -1.9}, "U 5f": {"electrons_per_atom": 3.0, "centre_eV": -0.88, "lower_mark_eV": -3.4, "upper_mark_eV": -0.3}, "Ru 4d": {"electrons_per_atom": 7.0, "centre_eV": -2.44, "lower_mark_eV": -5.5, "upper_mark_eV": -0.6}, "S 3p": {"electrons_per_atom": 4.3, "centre_eV": -4.08, "lower_mark_eV": -6.0, "upper_mark_eV": -1.6}}, "shares_within_0.3_eV_of_the_valence_band_top_percent": {"U 5f": 57, "Ru 4d": 22, "S 3p": 16, "U 6d": 3, "the rest": 2}, "shares_within_0.3_eV_of_the_conduction_band_bottom_percent": {"U 5f": 64, "Ru 4d": 19, "S 3p": 9, "U 6d": 5, "the rest": 4}, "shares_of_the_highest_filled_state_percent": {"U 5f": 57, "S 3p": 27, "Ru 4d": 10, "U 6d": 3, "the rest": 3}, "shares_of_the_lowest_empty_state_percent": {"U 5f": 52, "Ru 4d": 30, "S 3p": 7, "U 6d": 7, "the rest": 4}}, "ground_state": {"method": "r²SCAN", "program": "our DFT code", "energy_above_hull_meV_per_atom": 4, "magnetic_order": "antiferromagnetic"}, "notes_on_the_results": {"notes": ["Part of U 6d lies far down, among the s bands, which pull its lower mark down to −13.6 eV, and can pull its centre too, which comes out at −5.88 eV, so neither is given as a value.", "The remaining notes are on the crystal's structure and ground state.", "The ground state's band edges weren't searched for again with spin–orbit coupling, so its gap with that may be too wide."]}, "run_times": {"this_property": ["Our DFT code, r²SCAN single point with density of states, with its SCF unconverged (40 atoms, 75 k-points, 320-point k-mesh for the density of states, spin-polarised): 11 min on 16 vCPUs (AMD EPYC).", "Our DFT code, r²SCAN single point with density of states (40 atoms, 75 k-points, 320-point k-mesh for the density of states, spin-polarised): 14 min on 32 vCPUs (AMD EPYC).", "Together these used 10 vCPU-hours."]}}